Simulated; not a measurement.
{"formula": "Ni3In", "space_group": "P6_3/mmc", "property": "phonon-limited electrical resistivity", "method": {"name": "An attempt at harmonic phonons and their coupling to each spin's electrons by linear response in PBEsol, without spin–orbit coupling, and then at the Boltzmann equation with the spins held as they came out, whose result our own script scales to the converged plasma energies", "program": "dft", "known_error": "It leaves out magnons and disorder of the spins, and in our tests it gave 0.24 to 0.79 times the measured resistivities of seven magnets that are ordered at 300 K, and Fe's current a polarisation of 21%, against 77% measured in a film (arXiv:2412.20531). Those runs had passed the checks that this one failed."}, "notes": ["Magnons and disorder of the spins are left out. They add to the resistivity and mix the two spins' currents, the more so the nearer the ordering temperature is, which isn't calculated here.", "These numbers are for spins that are held in order, which can itself make directions differ. If the real crystal orders only below 300 K, or not at all, then at 300 K its current isn't polarised, and any disordered moments may scatter more than the phonons do.", "It's in PBEsol since we don't run r²SCAN's linear response on magnets."], "caution": "Some of these results are doubtful; see the notes after them.", "structure": {"cell": {"a": 5.298, "c": 4.175}, "sites": [["Ni", "6h", 0.844, 0.688, 0.25], ["In", "2c", "1/3", "2/3", 0.25]], "relaxed_in": "r²SCAN", "starting_structure": "a calculated one from the Materials Project"}, "values": {"resistivity_300K_microohm_cm": null}, "ground_state": {"method": "r²SCAN", "program": "dft", "energy_above_hull_meV_per_atom": 51, "magnetic_order": "antiferromagnetic"}, "notes_on_the_results": {"notes": ["No value is given. PBEsol loses or turns 58% of its moments, so the response would be of another state than the ground state's. Either state may be the real one.", "Its moments change by 100% with the smearing and k-points of the linear response, so they are too fragile for it. The run's numbers follow all the same. They may be far off.", "The DFT code relaxed the crystal again in PBEsol, starting from the ground state's magnetic order, where its volume is 1.5% smaller. The moments within its atoms' spheres are 58% below the ground state's. Linear response gave its harmonic phonons and their coupling to each spin's electrons, on a mesh that stands for a supercell 12 Å wide.", "With the spins held as they came out, the Boltzmann equation gives a perfect crystal 34.4 μΩ cm from phonons at 300 K, as the inverse of its mean conductivity. It is 56.3 along a, 57.5 along b and 19.3 along c. The mean free path, weighted by the current, comes out at 5.55 nm, far over the 1.78 that λ_tr and the carriers' speeds give, so it isn't among the values. A few carriers with next to nowhere to scatter to probably swamp its mean, and may make the resistivity too low. The main carriers' path is so short that a real crystal's resistivity would begin to saturate.", "Carriers, in PBEsol: those of each spin have a plasma energy of 2.03 eV and 1.02 states per eV per atom, with λ = 0.23 and λ_tr = 0.33. λ_tr counts each collision by how much it turns the current.", "The two spins conduct alike along every direction, so the current isn't polarised.", "By Drude's formula, the resistivity is scaled from the plasma energies on the Fermi surface's mesh to the converged ones. On half as many points along each axis of that mesh, it differs by up to 22%. For a spin that carries much of the current, the density of states on the mesh for the Fermi surface is 13% above the converged one, so λ is probably about as much too high. The phonons' own mesh wasn't refined. At q = (0, 0.5, 0), q = (0, 0.5, 0.5), q = (0.25, 0, 0) and q = (0.25, 0, 0.5) in the reciprocal axes of the cell that is given, where a distortion would double the magnetic cell, the phonons are merely interpolated, so an instability there could be missed.", "The remaining notes are on the crystal's structure and ground state.", "DFT often gives a metal weak moments that the real one lacks, so this one's may not be real.", "In its magnetic order, a distortion strains the crystal by up to 0.3%, which is averaged out in the structure that is given."]}, "run_times": {"this_property": ["PBEsol single point, 2 runs (16 atoms, spin-polarised): 18 s (48 k-points) and 25 s (432 k-points) on 4 vCPUs.", "PBEsol relaxation (16 atoms, 180 k-points, spin-polarised, 6 steps): 46 s on 4 vCPUs (Intel Xeon 6975P-C).", "PBEsol DFPT electron–phonon coupling with its ground state and Boltzmann resistivity (16 atoms, 216 k-points, 8-point q-mesh, 4,096-point fine k- and q-mesh, spin-polarised): 3.0 h on 60 vCPUs (AMD EPYC).", "Together these used 179 vCPU-hours."]}}